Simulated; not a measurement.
{"formula": "Ba5La3Te8", "space_group": "R-3m", "property": "plasma frequency and Fermi velocity", "method": {"name": "r²SCAN+rVV10", "program": "The DFT code and BoltzTraP2 26.3.1", "known_error": "In our tests on 28 metals, its plasma frequencies missed the measured ones by 13% in the median and were mostly too high, most of all in the magnets Fe and FeSn, at 1.7 and 2.6 times the measured."}, "notes": ["BoltzTraP2 interpolated the bands from 288 irreducible k-points. The sums over the Fermi surface are at 300 K, without spin–orbit coupling. The plasma frequency is Drude's, unscreened. All electrons are taken to have one mean free path λ, which isn't calculated. Correlations that make electrons heavier are left out."], "structure": {"cell": {"a": 9.535, "c": 23.676}, "sites": [["Ba", "3a", 0, 0, 0], ["Ba", "3b", 0, 0, 0.5], ["Ba", "9d", 0.5, 0, 0.5], ["La", "9e", 0.5, 0, 0], ["Te", "6c", 0, 0, 0.2567], ["Te", "18h", 0.1616, 0.8384, 0.5884]], "relaxed_in": "r²SCAN+rVV10", "starting_structure": "a calculated one from the Alexandria database"}, "values": {"plasma_frequency_eV": 3.13, "rms_fermi_velocity_1e5_m_per_s": 5.96, "resistivity_times_mean_free_path_1e-16_ohm_m2": 30.9, "lowest_plasma_frequency_eV": 3.09, "highest_plasma_frequency_eV": 3.15, "resistivity_times_mean_free_path_along_best_axis_1e-16_ohm_m2": 30.8, "resistivity_times_mean_free_path_along_worst_axis_1e-16_ohm_m2": 31.0}, "ground_state": {"method": "r²SCAN+rVV10", "program": "dft", "energy_above_hull_meV_per_atom": 33, "magnetic_order": "none"}, "notes_on_the_results": {"notes": ["The plasma frequency is 3.15 eV in the ab plane and 3.09 along c, with a root mean square of 3.13. On their own k-mesh, these sums have 0.41 states per eV and atom at the Fermi level.", "The resistivity times λ is 30.8 × 10⁻¹⁶ Ω m² in the ab plane and 31.0 along c, with a harmonic mean of 30.9."]}, "run_times": {"this_property": ["r²SCAN+rVV10 single point with band energies, 7 runs (16 atoms, 4×4×4 k-mesh): from 20 s (bands at 19 k-points) to 68 s (bands at 320 k-points) on 16 vCPUs, summing to 4.5 min.", "BoltzTraP2, band interpolation and Boltzmann transport, 4 runs (16 atoms): from 2 s (6 bands, 111 irreducible k-points) to 3 s (6 bands, 44 irreducible k-points) on 4 vCPUs (AMD EPYC), summing to 10 s.", "Together these used 72 vCPU-minutes."]}}